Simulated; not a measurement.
{"series": "Fluorite oxides with 1 Al on cation sites and 1 Ta on cation sites, in a cell of 32 formula units, stress-free", "what_changes": "the host", "about": "These values are gathered from the members' own records, and the series may have further members that aren't given here. A pair of members is compared in the methods that have both. The methods disagree on it if two put it in opposite orders, each by more than any stated margin, and it's otherwise too close to tell if one is within that margin. Signs are counted likewise. A percentage is null where the mean size is within the margin. Agreement between methods doesn't show that they're right.", "quantities": [{"quantity": "the monoclinic (P2₁/c) phase's energy over the polar phase's, in meV per formula unit", "methods_and_checks": ["DFT, from structures that the learned potential PET-MAD proposed. Each semilocal functional has its own relaxations, and any other method is a single point on those of r²SCAN+rVV10. The nearest checks against measurements follow, for r²SCAN+rVV10. The tetragonal phase's energy over the monoclinic's at 0 K, against the heats of that change in hot HfO2 and ZrO2: 28% too high on 2 values (mark 30%); the change is 98% off. This missed our marks. Whether the dopants with which one lab found a high remanent polarisation (Y, La, Sr, Ba, Nd, Sm and Er) favour polar over monoclinic HfO2, at 6.25%, more than those with a low one (Al, Ga, In, Mg, Co and Ni): 42 of 42 pairs go the right way. This met our marks. The order within either group wasn't tested. Which way HfO2's phases move with more Y, Sr, Ba, Mg or Ce, against experiment: 5 of 6 go the right way. This met our marks. The wrong one is Mg's."], "members": [{"member": "Hf0.5Zr0.5O2", "r²SCAN+rVV10": -40.8, "r²SCAN": -56.9, "PBEsol": -57.9, "LDA": -46.3, "HSE06": -67.7}, {"member": "HfO2", "r²SCAN+rVV10": -47.7, "r²SCAN": -64.5, "PBEsol": -63.4, "LDA": -53.0, "HSE06": -72.4}, {"member": "ZrO2", "r²SCAN+rVV10": -36.6, "r²SCAN": -52.1, "PBEsol": -54.4, "LDA": -42.1, "HSE06": -64.0}], "agreement": {"margin": 2.0, "all methods": {"on_each_member's_sign": {"agree": 3, "disagree": 0}, "on_each_pair's_order": {"agree": 3, "disagree": 0}}, "r²SCAN against r²SCAN+rVV10": {"on_each_member's_sign": {"agree": 3, "disagree": 0}, "on_each_pair's_order": {"agree": 3, "disagree": 0}, "mean_difference": -16.1, "mean_absolute_difference_as_percent_of_the_mean_size": 38.7, "mean_absolute_difference_in_changes_between_members_as_percent_of_their_mean_size": 11.7}, "PBEsol against r²SCAN+rVV10": {"on_each_member's_sign": {"agree": 3, "disagree": 0}, "on_each_pair's_order": {"agree": 3, "disagree": 0}, "mean_difference": -16.9, "mean_absolute_difference_as_percent_of_the_mean_size": 40.4, "mean_absolute_difference_in_changes_between_members_as_percent_of_their_mean_size": 18.9}, "LDA against r²SCAN+rVV10": {"on_each_member's_sign": {"agree": 3, "disagree": 0}, "on_each_pair's_order": {"agree": 3, "disagree": 0}, "mean_difference": -5.43, "mean_absolute_difference_as_percent_of_the_mean_size": 13.0, "mean_absolute_difference_in_changes_between_members_as_percent_of_their_mean_size": 1.8}, "HSE06 against r²SCAN+rVV10": {"on_each_member's_sign": {"agree": 3, "disagree": 0}, "on_each_pair's_order": {"agree": 3, "disagree": 0}, "mean_difference": -26.3, "mean_absolute_difference_as_percent_of_the_mean_size": 63.1, "mean_absolute_difference_in_changes_between_members_as_percent_of_their_mean_size": 24.3}}}, {"quantity": "the tetragonal (P4₂/nmc) phase's energy over the polar phase's, in meV per formula unit", "methods_and_checks": ["DFT, from structures that the learned potential PET-MAD proposed. Each semilocal functional has its own relaxations, and any other method is a single point on those of r²SCAN+rVV10. The nearest checks against measurements follow, for r²SCAN+rVV10. The tetragonal phase's energy over the monoclinic's at 0 K, against the heats of that change in hot HfO2 and ZrO2: 28% too high on 2 values (mark 30%); the change is 98% off. This missed our marks. Whether the dopants with which one lab found a high remanent polarisation (Y, La, Sr, Ba, Nd, Sm and Er) favour polar over monoclinic HfO2, at 6.25%, more than those with a low one (Al, Ga, In, Mg, Co and Ni): 42 of 42 pairs go the right way. This met our marks. The order within either group wasn't tested. Which way HfO2's phases move with more Y, Sr, Ba, Mg or Ce, against experiment: 5 of 6 go the right way. This met our marks. The wrong one is Mg's."], "members": [{"member": "Hf0.5Zr0.5O2", "r²SCAN+rVV10": 35.0, "r²SCAN": 35.2, "PBEsol": 34.8, "LDA": 26.4, "HSE06": 34.2}, {"member": "HfO2", "note": "Its own record lists a doubt. The cell that is listed as tetragonal is so only on average. It has distorted with the cell's own period, and only 67% of the Hf and Zr that could have eight bonds keep them. An undistorted tetragonal phase would lie higher.", "r²SCAN+rVV10": 55.5, "r²SCAN": 48.7, "PBEsol": 50.0, "LDA": 50.6, "HSE06": 47.6}, {"member": "ZrO2", "r²SCAN+rVV10": 11.9, "r²SCAN": 14.0, "PBEsol": 14.3, "LDA": 0.1, "HSE06": 16.6}], "agreement": {"margin": 2.0, "all methods": {"on_each_member's_sign": {"agree": 2, "disagree": 0, "too_close_to_tell": 1}, "on_each_pair's_order": {"agree": 3, "disagree": 0}}, "r²SCAN against r²SCAN+rVV10": {"on_each_member's_sign": {"agree": 3, "disagree": 0}, "on_each_pair's_order": {"agree": 3, "disagree": 0}, "mean_difference": -1.5, "mean_absolute_difference_as_percent_of_the_mean_size": 8.9, "mean_absolute_difference_in_changes_between_members_as_percent_of_their_mean_size": 20.4}, "PBEsol against r²SCAN+rVV10": {"on_each_member's_sign": {"agree": 3, "disagree": 0}, "on_each_pair's_order": {"agree": 3, "disagree": 0}, "mean_difference": -1.1, "mean_absolute_difference_as_percent_of_the_mean_size": 7.9, "mean_absolute_difference_in_changes_between_members_as_percent_of_their_mean_size": 18.1}, "LDA against r²SCAN+rVV10": {"on_each_member's_sign": {"agree": 2, "disagree": 0, "too_close_to_tell": 1}, "on_each_pair's_order": {"agree": 3, "disagree": 0}, "mean_difference": -8.43, "mean_absolute_difference_as_percent_of_the_mean_size": 24.7, "mean_absolute_difference_in_changes_between_members_as_percent_of_their_mean_size": 15.8}, "HSE06 against r²SCAN+rVV10": {"on_each_member's_sign": {"agree": 3, "disagree": 0}, "on_each_pair's_order": {"agree": 3, "disagree": 0}, "mean_difference": -1.33, "mean_absolute_difference_as_percent_of_the_mean_size": 13.1, "mean_absolute_difference_in_changes_between_members_as_percent_of_their_mean_size": 28.9}}}, {"quantity": "the polar phase's gap, in eV", "methods_and_checks": ["DFT, from structures that the learned potential PET-MAD proposed. Each semilocal functional has its own relaxations, and any other method is a single point on those of r²SCAN+rVV10. The gap counts a defect's level. The nearest checks against measurements follow. The HSE06 gap, against a film of Hf0.5Zr0.5O2: 6% too high on 1 value (mark 10%). This met our marks."], "members": [{"member": "Hf0.5Zr0.5O2", "r²SCAN+rVV10": 4.12, "r²SCAN": 4.13, "PBEsol": 3.64, "LDA": 3.62, "HSE06": 5.26}, {"member": "HfO2", "r²SCAN+rVV10": 4.14, "r²SCAN": 4.16, "PBEsol": 3.66, "LDA": 3.64, "HSE06": 5.3}, {"member": "ZrO2", "r²SCAN+rVV10": 4.06, "r²SCAN": 4.09, "PBEsol": 3.58, "LDA": 3.56, "HSE06": 5.19}], "agreement": {"margin": 0.03, "all methods": {"on_each_member's_sign": {"agree": 3, "disagree": 0}, "on_each_pair's_order": {"agree": 2, "disagree": 0, "too_close_to_tell": 1}}, "r²SCAN against r²SCAN+rVV10": {"on_each_member's_sign": {"agree": 3, "disagree": 0}, "on_each_pair's_order": {"agree": 2, "disagree": 0, "too_close_to_tell": 1}, "mean_difference": 0.02, "mean_absolute_difference_as_percent_of_the_mean_size": 0.5, "mean_absolute_difference_in_changes_between_members_as_percent_of_their_mean_size": 25.0}, "PBEsol against r²SCAN+rVV10": {"on_each_member's_sign": {"agree": 3, "disagree": 0}, "on_each_pair's_order": {"agree": 2, "disagree": 0, "too_close_to_tell": 1}, "mean_difference": -0.48, "mean_absolute_difference_as_percent_of_the_mean_size": 11.7, "mean_absolute_difference_in_changes_between_members_as_percent_of_their_mean_size": 0.0}, "LDA against r²SCAN+rVV10": {"on_each_member's_sign": {"agree": 3, "disagree": 0}, "on_each_pair's_order": {"agree": 2, "disagree": 0, "too_close_to_tell": 1}, "mean_difference": -0.5, "mean_absolute_difference_as_percent_of_the_mean_size": 12.2, "mean_absolute_difference_in_changes_between_members_as_percent_of_their_mean_size": 0.0}, "HSE06 against r²SCAN+rVV10": {"on_each_member's_sign": {"agree": 3, "disagree": 0}, "on_each_pair's_order": {"agree": 2, "disagree": 0, "too_close_to_tell": 1}, "mean_difference": 1.14, "mean_absolute_difference_as_percent_of_the_mean_size": 27.8, "mean_absolute_difference_in_changes_between_members_as_percent_of_their_mean_size": 37.5}}}, {"quantity": "the barrier to uniform reversal by the tetragonal structure, in meV per formula unit", "methods_and_checks": ["DFT, from structures that the learned potential PET-MAD proposed. Each semilocal functional has its own relaxations, and any other method is a single point on those of r²SCAN+rVV10. A barrier is its top over the starting state, so it leaves out the larger climb from any lower structure on the way. Barriers have no measured values. The nearest checks against measurements follow, for r²SCAN+rVV10. The steepest slope of a uniform reversal's energy against its polarisation, on the route where it's least, against the coercive fields along c of (111) HfO2 films with Ce, Y or Zr: 7.7 times as large on 5 values (mark 50%). This missed our marks. Films switch by nuclei and moving walls."], "members": [{"member": "Hf0.5Zr0.5O2", "r²SCAN+rVV10": 47.3, "r²SCAN": 45.6, "PBEsol": 46.9, "LDA": 44.5, "HSE06": 42.8}, {"member": "HfO2", "r²SCAN+rVV10": 67.4, "r²SCAN": 63.9, "PBEsol": 66.2, "LDA": 68.9, "HSE06": 59.4}, {"member": "ZrO2", "r²SCAN+rVV10": 30.7, "r²SCAN": 29.2, "PBEsol": 31.7, "LDA": 30.4, "HSE06": 28.7}], "agreement": {"margin": 2.0, "all methods": {"on_each_member's_sign": {"agree": 3, "disagree": 0}, "on_each_pair's_order": {"agree": 3, "disagree": 0}}, "r²SCAN against r²SCAN+rVV10": {"on_each_member's_sign": {"agree": 3, "disagree": 0}, "on_each_pair's_order": {"agree": 3, "disagree": 0}, "mean_difference": -2.23, "mean_absolute_difference_as_percent_of_the_mean_size": 4.6, "mean_absolute_difference_in_changes_between_members_as_percent_of_their_mean_size": 5.4}, "PBEsol against r²SCAN+rVV10": {"on_each_member's_sign": {"agree": 3, "disagree": 0}, "on_each_pair's_order": {"agree": 3, "disagree": 0}, "mean_difference": -0.2, "mean_absolute_difference_as_percent_of_the_mean_size": 1.8, "mean_absolute_difference_in_changes_between_members_as_percent_of_their_mean_size": 6.0}, "LDA against r²SCAN+rVV10": {"on_each_member's_sign": {"agree": 3, "disagree": 0}, "on_each_pair's_order": {"agree": 3, "disagree": 0}, "mean_difference": -0.533, "mean_absolute_difference_as_percent_of_the_mean_size": 3.2, "mean_absolute_difference_in_changes_between_members_as_percent_of_their_mean_size": 11.7}, "HSE06 against r²SCAN+rVV10": {"on_each_member's_sign": {"agree": 3, "disagree": 0}, "on_each_pair's_order": {"agree": 3, "disagree": 0}, "mean_difference": -4.83, "mean_absolute_difference_as_percent_of_the_mean_size": 10.0, "mean_absolute_difference_in_changes_between_members_as_percent_of_their_mean_size": 16.3}}}, {"quantity": "the barrier to uniform reversal across the cation planes, in meV per formula unit", "methods_and_checks": ["DFT, from structures that the learned potential PET-MAD proposed. Each semilocal functional has its own relaxations, and any other method is a single point on those of r²SCAN+rVV10. A barrier is its top over the starting state, so it leaves out the larger climb from any lower structure on the way. Barriers have no measured values. The nearest checks against measurements follow, for r²SCAN+rVV10. The steepest slope of a uniform reversal's energy against its polarisation, on the route where it's least, against the coercive fields along c of (111) HfO2 films with Ce, Y or Zr: 7.7 times as large on 5 values (mark 50%). This missed our marks. Films switch by nuclei and moving walls."], "members": [{"member": "Hf0.5Zr0.5O2", "r²SCAN+rVV10": 145.6, "r²SCAN": 159.7, "PBEsol": 148.4, "LDA": 143.5, "HSE06": 178.6}, {"member": "HfO2", "r²SCAN+rVV10": 162.3, "r²SCAN": 176.7, "PBEsol": 163.6, "LDA": 158.4, "HSE06": 193.9}, {"member": "ZrO2", "r²SCAN+rVV10": 127.6, "r²SCAN": 141.5, "PBEsol": 131.9, "LDA": 127.0, "HSE06": 162.3}], "agreement": {"margin": 2.0, "all methods": {"on_each_member's_sign": {"agree": 3, "disagree": 0}, "on_each_pair's_order": {"agree": 3, "disagree": 0}}, "r²SCAN against r²SCAN+rVV10": {"on_each_member's_sign": {"agree": 3, "disagree": 0}, "on_each_pair's_order": {"agree": 3, "disagree": 0}, "mean_difference": 14.1, "mean_absolute_difference_as_percent_of_the_mean_size": 9.7, "mean_absolute_difference_in_changes_between_members_as_percent_of_their_mean_size": 1.4}, "PBEsol against r²SCAN+rVV10": {"on_each_member's_sign": {"agree": 3, "disagree": 0}, "on_each_pair's_order": {"agree": 3, "disagree": 0}, "mean_difference": 2.8, "mean_absolute_difference_as_percent_of_the_mean_size": 1.9, "mean_absolute_difference_in_changes_between_members_as_percent_of_their_mean_size": 8.6}, "LDA against r²SCAN+rVV10": {"on_each_member's_sign": {"agree": 3, "disagree": 0}, "on_each_pair's_order": {"agree": 3, "disagree": 0}, "mean_difference": -2.2, "mean_absolute_difference_as_percent_of_the_mean_size": 1.5, "mean_absolute_difference_in_changes_between_members_as_percent_of_their_mean_size": 9.5}, "HSE06 against r²SCAN+rVV10": {"on_each_member's_sign": {"agree": 3, "disagree": 0}, "on_each_pair's_order": {"agree": 3, "disagree": 0}, "mean_difference": 33.1, "mean_absolute_difference_as_percent_of_the_mean_size": 22.8, "mean_absolute_difference_in_changes_between_members_as_percent_of_their_mean_size": 8.9}}}, {"quantity": "the barrier on the lowest free path found, in meV per formula unit", "methods_and_checks": ["DFT, from structures that the learned potential PET-MAD proposed. Each semilocal functional has its own relaxations, and any other method is a single point on those of r²SCAN+rVV10. A barrier is its top over the starting state, so it leaves out the larger climb from any lower structure on the way. On a free path the rows of atoms needn't reverse in step, so its barrier depends on the cell's size. The main method is r²SCAN+rVV10. The other methods have only the saddle that is highest in the main one. Barriers have no measured values. The nearest checks against measurements follow, for r²SCAN+rVV10. The steepest slope of a uniform reversal's energy against its polarisation, on the route where it's least, against the coercive fields along c of (111) HfO2 films with Ce, Y or Zr: 7.7 times as large on 5 values (mark 50%). This missed our marks. Films switch by nuclei and moving walls."], "members": [{"member": "Hf0.5Zr0.5O2", "r²SCAN+rVV10": 40.6, "r²SCAN": 39.6, "PBEsol": 40.1, "LDA": 35.7}, {"member": "HfO2", "r²SCAN+rVV10": 61.3, "PBEsol": 58.5, "LDA": 57.7}, {"member": "ZrO2", "r²SCAN+rVV10": 21.9, "r²SCAN": 19.3, "PBEsol": 23.8, "LDA": 20.4, "HSE06": 21.2}]}, {"quantity": "the polarisation that reverses by the tetragonal structure, in μC/cm²", "methods_and_checks": ["DFT, from structures that the learned potential PET-MAD proposed. Each semilocal functional has its own relaxations, and any other method is a single point on those of r²SCAN+rVV10. The nearest checks against measurements follow, for r²SCAN+rVV10. The polarisation by the tetragonal route, against spontaneous ones inferred from Y-doped HfO2 films: 12% off on 3 values (mark 20%). This met our marks. That polarisation, against √3 times the remanent one of (111) HfO2 films with Ce, Y or Zr: 2.1 times as large on 5 values (mark 20%); the changes are 46% off; 2 of 2 go the right way. This missed our marks. A remanent value counts only the part of a film that is polar and switches."], "members": [{"member": "Hf0.5Zr0.5O2", "r²SCAN+rVV10": 51.4, "r²SCAN": 49.2, "PBEsol": 52.2, "LDA": 54.8}, {"member": "HfO2", "r²SCAN+rVV10": 52.0, "r²SCAN": 49.6, "PBEsol": 52.3, "LDA": 55.1}, {"member": "ZrO2", "r²SCAN+rVV10": 50.9, "r²SCAN": 48.5, "PBEsol": 51.8, "LDA": 54.3}], "agreement": {"margin": 0.3, "all methods": {"on_each_member's_sign": {"agree": 3, "disagree": 0}, "on_each_pair's_order": {"agree": 2, "disagree": 0, "too_close_to_tell": 1}}, "r²SCAN against r²SCAN+rVV10": {"on_each_member's_sign": {"agree": 3, "disagree": 0}, "on_each_pair's_order": {"agree": 3, "disagree": 0}, "mean_difference": -2.33, "mean_absolute_difference_as_percent_of_the_mean_size": 4.5, "mean_absolute_difference_in_changes_between_members_as_percent_of_their_mean_size": 18.2}, "PBEsol against r²SCAN+rVV10": {"on_each_member's_sign": {"agree": 3, "disagree": 0}, "on_each_pair's_order": {"agree": 2, "disagree": 0, "too_close_to_tell": 1}, "mean_difference": 0.667, "mean_absolute_difference_as_percent_of_the_mean_size": 1.3, "mean_absolute_difference_in_changes_between_members_as_percent_of_their_mean_size": 54.5}, "LDA against r²SCAN+rVV10": {"on_each_member's_sign": {"agree": 3, "disagree": 0}, "on_each_pair's_order": {"agree": 2, "disagree": 0, "too_close_to_tell": 1}, "mean_difference": 3.3, "mean_absolute_difference_as_percent_of_the_mean_size": 6.4, "mean_absolute_difference_in_changes_between_members_as_percent_of_their_mean_size": 27.3}}}, {"quantity": "the polarisation that reverses across the cation planes, in μC/cm²", "methods_and_checks": ["DFT, from structures that the learned potential PET-MAD proposed. Each semilocal functional has its own relaxations, and any other method is a single point on those of r²SCAN+rVV10. The nearest checks against measurements follow, for r²SCAN+rVV10. The polarisation by the tetragonal route, against spontaneous ones inferred from Y-doped HfO2 films: 12% off on 3 values (mark 20%). This met our marks. That polarisation, against √3 times the remanent one of (111) HfO2 films with Ce, Y or Zr: 2.1 times as large on 5 values (mark 20%); the changes are 46% off; 2 of 2 go the right way. This missed our marks. A remanent value counts only the part of a film that is polar and switches."], "members": [{"member": "Hf0.5Zr0.5O2", "r²SCAN+rVV10": 70.5, "r²SCAN": 72.1, "PBEsol": 70.0, "LDA": 69.4}, {"member": "HfO2", "r²SCAN+rVV10": 70.8, "r²SCAN": 72.4, "PBEsol": 70.4, "LDA": 69.7}, {"member": "ZrO2", "r²SCAN+rVV10": 70.1, "r²SCAN": 71.8, "PBEsol": 69.6, "LDA": 69.0}], "agreement": {"margin": 0.3, "all methods": {"on_each_member's_sign": {"agree": 3, "disagree": 0}, "on_each_pair's_order": {"agree": 1, "disagree": 0, "too_close_to_tell": 2}}, "r²SCAN against r²SCAN+rVV10": {"on_each_member's_sign": {"agree": 3, "disagree": 0}, "on_each_pair's_order": {"agree": 1, "disagree": 0, "too_close_to_tell": 2}, "mean_difference": 1.63, "mean_absolute_difference_as_percent_of_the_mean_size": 2.3, "mean_absolute_difference_in_changes_between_members_as_percent_of_their_mean_size": 14.3}, "PBEsol against r²SCAN+rVV10": {"on_each_member's_sign": {"agree": 3, "disagree": 0}, "on_each_pair's_order": {"agree": 2, "disagree": 0, "too_close_to_tell": 1}, "mean_difference": -0.467, "mean_absolute_difference_as_percent_of_the_mean_size": 0.7, "mean_absolute_difference_in_changes_between_members_as_percent_of_their_mean_size": 14.3}, "LDA against r²SCAN+rVV10": {"on_each_member's_sign": {"agree": 3, "disagree": 0}, "on_each_pair's_order": {"agree": 2, "disagree": 0, "too_close_to_tell": 1}, "mean_difference": -1.1, "mean_absolute_difference_as_percent_of_the_mean_size": 1.6, "mean_absolute_difference_in_changes_between_members_as_percent_of_their_mean_size": 0.0}}}]}